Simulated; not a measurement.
{"formula": "MnCrGeF6", "space_group": "Cc", "property": "band gap and magnetic moments under pressure", "method": {"name": "r²SCAN+U (U = 1.7 eV on Mn and 1 eV on Cr), from cells of slightly less and more volume with the shape and atoms relaxed, at 0 K", "program": "dft", "known_error": "In our tests of r²SCAN on nine mostly stiff crystals without moments, the gap's dE/d ln V was on average 1.0 eV from the measured one and its dE/dP 7 meV per GPa, though a soft crystal's error per GPa can be many times that, and those tests say nothing of a magnet's slopes."}, "notes": ["The remaining notes are on the crystal's structure and ground state.", "In our tests on five chlorides and bromides, the gap in r²SCAN with a U was up to 1.5 eV too narrow. We have tested no fluoride, whose gap may be several eV too narrow.", "r²SCAN+U can choose the wrong magnetic order, or give one to a crystal that really has none.", "With a U, an order of the d orbitals can distort a crystal far more than it really does."], "caution": "The crystal's structure or ground state is in some doubt; see the notes after the results.", "structure": {"cell": {"a": 5.389, "b": 11.081, "c": 9.439, "beta": 95.57}, "sites": [["Mn", "4a", 0, 0.1417, 0], ["Cr", "4a", 0.011, 0.1563, 0.4792], ["Ge", "4a", 0.0416, 0.4998, 0.7294], ["F", "4a", 0.161, 0.0078, 0.4167], ["F", "4a", 0.1866, 0.3839, 0.8641], ["F", "4a", 0.2011, 0.3738, 0.3376], ["F", "4a", 0.327, 0.212, 0.5747], ["F", "4a", 0.3377, 0.4864, 0.6323], ["F", "4a", 0.3456, 0.2069, 0.0568]], "relaxed_in": "r²SCAN+U (U = 1.7 eV on Mn and 1 eV on Cr)", "starting_structure": "a calculated one from the Alexandria database"}, "values": {"gap_slope_with_pressure_meV_per_GPa": -115, "gap_slope_with_log_volume_eV": 1.61, "least_direct_gap_slope_with_log_volume_eV": 1.6, "log_moment_slope_with_log_volume": 0.02, "hydrostatic_bulk_modulus_GPa": 14.1}, "ground_state": {"method": "r²SCAN+U", "program": "dft", "energy_above_hull_meV_per_atom": 163, "band_gap_eV": 3.17, "magnetic_order": "antiferromagnetic", "kind_of_order_is_decided_in_this_method": false}, "notes_on_the_results": {"notes": ["With 2% less and more volume (steps of 0.02 in ln V), and the shape and atoms relaxed, in the same magnetic order, the pressure changes by +0.31 and −0.26 GPa, which is a bulk modulus of 14.1 GPa. Each 1% of volume changes a by 0.09%, b by 0.39% and c by 0.53%, and the angles too.", "The r²SCAN+U gap changes by −31 meV when squeezed and by +33 meV when stretched, so dE/d ln V is 1.61 eV and dE/dP is −114.8 meV per GPa.", "The gap stays direct, so the least direct gap has nearly the same slope.", "The integral of the spin density's size, which is 0.99 μB per atom, changes by −0.04% when squeezed and by +0.04% when stretched, so d ln m/d ln V is 0.02.", "The remaining notes are on the crystal's structure and ground state.", "The crystal's relaxation moved far from the starting structure.", "The crystal's relaxation began in space group P-31c with 18 atoms in the primitive cell, and didn't keep that symmetry.", "The magnetic order is undecided, since the lowest states are too close to rank with confidence.", "The gap depends on the order: in r²SCAN+U and on the same k-points, another state, with a net moment of 1.0 μB per formula unit, has a gap that is 0.08 eV narrower."]}, "run_times": {"this_property": ["r²SCAN+U relaxation in a fixed cell, 9 runs (18 atoms, 160 k-points, spin-polarised): from 66 s (2 steps) to 2.9 min (6 steps) on 16 vCPUs (AMD EPYC), summing to 18 min.", "r²SCAN+U single point with band energies, 3 runs (18 atoms, 160 k-points, spin-polarised): from 62 s (bands at 103 k-points) to 73 s (bands at 105 k-points) on 16 vCPUs (AMD EPYC), summing to 3.4 min.", "Together these used 5.6 vCPU-hours."]}}